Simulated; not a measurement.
{"formula": "V2Ru3Si", "space_group": "Cmmm", "property": "relaxed structure and formation energy", "method": {"name": "r²SCAN", "program": "dft", "known_error": "On magnetic metals in our tests, it missed measured formation enthalpies by 0.08 eV per atom and volumes by 2% on average. Its competing phases and elements may have used any of our builds. Put on one zero, their energies agreed within 0.13 meV per atom in nine of ten, but about one magnetic run in fifty ended in another state."}, "notes": ["A learned potential took the relaxation's first steps, and DFT finished it. No distortion of lower symmetry was looked for, except any that an order of spins or orbitals brings, so the crystal may be unstable against one.", "The hull is built from a list of measured and predicted phases of these elements, in the same method. Most of those were relaxed by a learned potential and then loosely by DFT, which in a few left the potential's cell as it was.", "In our tests the cohesive energies of 22 transition metals missed by 0.4 eV per atom on average, and a compound carries its elements' errors in proportion.", "The states at the Fermi level are averaged over about 0.1 eV.", "A label such as V1 counts that element's sites, in the structure's order.", "The formation energy is relative to bcc V, hcp Ru and diamond Si.", "Our list of phases has no other structure of this formula, so none was compared.", "r²SCAN can give a metal moments that are too large, or that the real one lacks, and can choose the wrong order."], "structure": {"cell": {"a": 4.172, "b": 12.523, "c": 5.987}, "sites": [["V", "2a", 0, 0, 0], ["V", "2d", 0, 0, 0.5], ["V", "4i", 0, 0.3333, 0], ["Ru", "4l", 0, 0.5, 0.2578], ["Ru", "8n", 0, 0.1694, 0.2615], ["Si", "4j", 0, 0.337, 0.5]], "relaxed_in": "r²SCAN", "before_relaxation": {"source": "a calculated one from the Alexandria database", "space_group": "Cmmm", "cell": {"a": 4.178, "b": 12.548, "c": 6.075}, "sites": [["V", "2a", 0, 0, 0], ["V", "2d", 0, 0, 0.5], ["V", "4i", 0, 0.333, 0], ["Ru", "4l", 0, 0.5, 0.2573], ["Ru", "8n", 0, 0.1693, 0.2638], ["Si", "4j", 0, 0.3375, 0.5]]}}, "values": {"formation_energy_eV_per_atom": -0.518, "energy_above_hull_meV_per_atom": 23, "cohesive_energy_eV_per_atom": 6.0, "band_gap_eV": 0.0, "states_at_fermi_level_per_eV_per_atom": 0.53, "unenhanced_sommerfeld_coefficient_mJ_per_K2_per_mol_of_atoms": 1.25, "density_g_per_cm3": 9.2, "volume_Å3_per_atom": 13.03, "magnetic_order": "ferromagnetic", "kind_of_order_is_decided_in_this_method": true, "net_moment_μB_per_formula_unit": 1.65, "dimensions_of_bonding": 3, "is_polar": false, "nearest_neighbours_Å": {"Ru–Si": 2.5, "V–Ru": 2.54}, "neighbours": {"V1": "8 Ru (4 at 2.59 and 4 at 2.64 Å) and 6 V (4 at 2.95 and 2 at 2.99 Å)", "V2": "8 Ru (4 at 2.54 and 4 at 2.56 Å), 4 Si at 2.92 Å and 2 V at 2.99 Å", "V3": "8 Ru (2 at 2.58, 2 at 2.60 and 4 at 2.61 Å), 4 V at 2.95 Å and 2 Si at 2.99 Å", "Ru1": "2 Si at 2.50 Å, 6 V (2 at 2.54, 2 at 2.59 and 2 at 2.60 Å) and 6 Ru (1 at 2.90, 4 at 2.97 and 1 at 3.09 Å)", "Ru2": "3 Si (2 at 2.53 and 1 at 2.54 Å), 5 V at 2.56 to 2.64 Å and 6 Ru at 2.86 to 3.13 Å", "Si": "8 Ru (2 at 2.50, 4 at 2.53 and 2 at 2.54 Å) and 4 V (2 at 2.92 and 2 at 2.99 Å)"}, "shortest_distances_of_other_pairs_Å": {"Si–Si": 3.02}, "lowest_mixture_of_other_formulas": [{"formula": "V3Ru4Si", "space_group": "R-3m", "share_of_atoms": 0.667, "formation_energy_eV_per_atom": -0.49, "structure_is_from": "Alexandria"}, {"formula": "Ru2VSi", "space_group": "Fm-3m", "share_of_atoms": 0.333, "formation_energy_eV_per_atom": -0.643, "structure_is_from": "the Materials Project"}], "energy_above_that_mixture_meV_per_atom": 23}, "notes_on_the_results": {"notes": ["The relaxed crystal is itself among the listed phases, one from Alexandria."]}, "run_times": {"relaxation_and_ground_state": ["The learned potential PET-OMat, first guess at the structure, which DFT may not use (12 atoms): 11 s on 4 vCPUs (AMD EPYC).", "r²SCAN single point, 2 runs (12 atoms, spin-polarised): 25 s (72 k-points) and 28 s (540 k-points) on 4 vCPUs (AMD EPYC).", "r²SCAN single point (12 atoms, 576 k-points, spin-polarised): 20 s on 16 vCPUs (AMD EPYC).", "r²SCAN relaxation (12 atoms, 240 k-points, spin-polarised, 5 steps): 12 s on 16 vCPUs (AMD EPYC).", "r²SCAN single point (12 atoms, 320 k-points, light settings): 14 s on 4 vCPUs (AMD EPYC).", "r²SCAN single point, 22 runs (spin-polarised): from 8 s (12 atoms, 420 k-points, light settings) to 89 s (24 atoms, 192 k-points, light settings) on 16 vCPUs (AMD EPYC), summing to 14 min.", "r²SCAN single point, 3 runs (24 atoms, 160 k-points, spin-polarised, light settings): 2.4 to 9.7 min each on 16 vCPUs (AMD EPYC), summing to 15 min.", "r²SCAN relaxation, 7 runs (24 atoms, spin-polarised): from 33 s (150 k-points, 6 steps) to 2.7 min (150 k-points, 4 steps) on 16 vCPUs (AMD EPYC), summing to 12 min.", "r²SCAN relaxation (24 atoms, 150 k-points, spin-polarised, 5 steps): 6.2 min on 16 vCPUs (AMD EPYC).", "r²SCAN single point with band energies (12 atoms, 576 k-points, bands at 244 k-points, spin-polarised): 20 s on 16 vCPUs (AMD EPYC).", "Together these used 13 vCPU-hours."]}}